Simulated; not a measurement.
{"formula": "Yb2CoFeO6", "space_group": "C2/m", "property": "refractive index and optical absorption", "method": {"name": "r²SCAN+U by independent particles, moved to HSE06's gap, without excitons, local fields, phonons or spin–orbit coupling", "program": "dft", "known_error": "In our test on PbTe, whose gap spin–orbit coupling nearly closes, this method falsely made it a solar cell of 28% efficiency."}, "notes": ["Spin–orbit coupling, which is left out, splits a partly filled f shell, and may change the gap and this spectrum markedly.", "HSE06 can hold up moments and open a false gap in a compound that is really a metal, as many with one d electron or a mixed valence are.", "The onsets share the error of HSE06's gap. In our tests on 44 magnetic insulators of 3d metals, HSE06 missed the measured gap, mostly an edge of absorption, by 0.7 eV on average, and was usually too wide.", "Coordinates of k are in the reciprocal axes of the conventional cell.", "The remaining notes are on the crystal's structure and ground state.", "r²SCAN binds trivalent Yb too weakly, by about 0.6 eV for each Yb atom beyond its usual error, and divalent YbCl₂ by 0.4, in our tests against measurement. It also puts Yb's filled 4f levels too high, which narrows the gap of a compound of divalent Yb or closes it.", "The ground state's two gaps alone don't show whether spin–orbit coupling has inverted the bands.", "Beside the open 4f shell of trivalent Ce, Eu or Yb, the gap in r²SCAN+U usually opens at the 4f levels, and was 4 to 8 times too narrow in our tests on five oxides.", "r²SCAN+U can choose the wrong magnetic order, or give one to a crystal that really has none.", "With a U, an order of the d orbitals can distort a crystal far more than it really does."], "caution": "Some of these results are doubtful; see the notes after them.", "values": {"refractive_index_at_long_wavelengths": 2.21, "electronic_permittivity": 4.87, "refractive_index_at_589_nm": 2.29, "refractive_index_at_589_nm_by_polarisation": {"at 7° from c": 2.25, "along b": 2.28, "nearly perpendicular to the bc plane": 2.33}, "birefringence_at_long_wavelengths": 0.046, "birefringence_at_589_nm": 0.073, "abbe_number": 18, "onset_of_direct_absorption_at_1_per_μm_eV": 3.39, "onset_above_band_gap_eV": 0.58, "onset_of_direct_absorption_at_10_per_μm_eV": 3.45, "direct_absorption_at_589_nm_per_μm": 0, "efficiency_of_an_ideal_solar_cell_0.5_μm_thick_by_direct_absorption_percent": 1.4}, "structure": {"cell": {"a": 9.168, "b": 5.263, "c": 5.33, "beta": 124.34}, "sites": [["Yb", "4i", 0.2534, 0, 0.778], ["Co", "2a", 0, 0, 0], ["Fe", "2d", 0, 0.5, 0.5], ["O", "4i", 0.2447, 0, 0.3564], ["O", "8j", 0.0646, 0.2464, 0.8204]], "relaxed_in": "r²SCAN+U (U = 2.3 eV on Co and 2.5 eV on Fe)", "starting_structure": "a calculated one from the Alexandria database"}, "ground_state": {"method": "r²SCAN+U", "program": "dft", "energy_above_hull_meV_per_atom": 83, "magnetic_order": "ferromagnetic", "kind_of_order_is_decided_in_this_method": false}, "notes_on_the_results": {"notes": ["Spin–orbit coupling takes much of r²SCAN+U's gap, so this spectrum, which lacks it, may be far from the real one.", "Every transition is moved up by 3.07 eV, which makes the least direct gap 3.39 eV, as in HSE06. The band gap in HSE06 is 2.81 eV, and without a phonon or the flip of a spin nothing is absorbed between the two.", "The transition across r²SCAN+U's least direct gap, at the zone-boundary point k = (0, 0, 0.5), is weak: its Kane energy 2|p|²/m is 0.05 eV, as a mean over polarisations. That is summed over the 2 transitions within about 0.03 eV of the lowest. The first transition at that point whose mean Kane energy is 1 eV or more lies 2.57 eV higher. But absorption is strong just above that gap, so the transition across the least direct gap doesn't describe the edge.", "The polarisations' onsets lie close together: their spread, from where one reaches 1 per μm to where all do, is 0.04 eV.", "Up to 10 eV, the mean ε₂, smoothed by 0.1 eV, has peaks of 3.0 at 3.6 eV and 6.6 at 6.2 eV.", "Sunlight (AM1.5G) offers 3.0 mA/cm² above the band gap of 2.81 eV, of which a film 500 nm thick on a mirror, with no reflection at its front, absorbs 0.6 by direct transitions. With only the radiative loss of a perfect absorber with that gap, a film's efficiency would be 1.4%. That is as uncertain as the absorption near the edge.", "The shift exceeds the gap that it corrects, so the strength of the absorption near the edge is uncertain. Where that absorption is strong, the index is uncertain too, even at long wavelengths. In a magnet one shift for all transitions is crude, and those within an ion's own shell, which colour many such crystals, are missing. r²SCAN+U misplaces the f levels of Yb, so the transitions from or to them are unreliable.", "If this gap lies between the filled and the empty d levels of Co, HSE06 may overstate it, since in pyrite it sets such levels over 1 eV farther apart than GW does (Zhang and Jiang, 2021, Front. Chem. 9, 747972). The onsets would then be too high, and the index too low.", "The remaining notes are on the crystal's structure and ground state.", "The crystal's relaxation began in space group R-3 with 10 atoms in the primitive cell, and didn't keep that symmetry."]}, "run_times": {"this_property": ["HSE06 single point with band energies (10 atoms, 4×4×4 k-mesh, bands at 2 k-points, spin-polarised): 5.2 min on 16 vCPUs (Intel Xeon).", "r²SCAN+U single point with independent-particle optics, 2 runs (10 atoms, 7×7×7 k-mesh, spin-polarised): 87 s (1 k-point for the optics, 32 empty bands) and 8.5 min (46 empty bands, k·p interpolation between the k-points) on 16 vCPUs (Intel Xeon).", "Together these used 4.0 vCPU-hours."]}}